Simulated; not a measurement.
{"formula": "Rb2CeTe3O12", "space_group": "R-3m", "property": "electric field gradients and quadrupole couplings", "method": {"name": "r²SCAN", "program": "dft", "known_error": "In our tests on 74 crystals, 83 quadrupole couplings of various elements lay typically 10% from the measured ones, and within 25% four times in five, though small ones can be far off."}, "notes": ["The gradients are for atoms at rest. Vzz is the tensor's principal value of largest size. A coupling is the size of eQVzz/h, for the isotope's tabulated quadrupole moment Q (Stone, IAEA, INDC(NDS)-0833, 2021). A site's number counts its element's sites in the structure's order.", "Spin–orbit coupling is left out, which can move the gradients at and beside Ce and Te. In our tests it moved some heavy elements' by next to nothing, and Bi's in Bi₂Se₃ by over half.", "The remaining notes are on the crystal's structure and ground state.", "The gap in r²SCAN is typically 20 to 30% too narrow, by our tests."], "structure": {"cell": {"a": 7.268, "c": 19.156}, "sites": [["Rb", "6c", 0, 0, 0.3865], ["Ce", "3a", 0, 0, 0], ["Te", "9d", 0.5, 0, 0.5], ["O", "18h", 0.1321, 0.8679, 0.1833], ["O", "18h", 0.1401, 0.8599, 0.9298]], "relaxed_in": "r²SCAN", "starting_structure": "a calculated one from the Alexandria database"}, "values": {"sites": {"Rb": {"Vzz_1e21_V_per_m2": -0.68, "asymmetry": 0.0, "Vzz_axis": "along c", "isotope": "87Rb", "quadrupole_coupling_size_MHz": 2.21, "highest_NQR_line_MHz": 1.1}, "Ce": {"Vzz_1e21_V_per_m2": -18.1, "asymmetry": 0.0}, "Te": {"Vzz_1e21_V_per_m2": -19.2, "asymmetry": 0.29}, "O1": {"Vzz_1e21_V_per_m2": 14.2, "asymmetry": 0.59, "isotope": "17O", "quadrupole_coupling_size_MHz": 8.82, "highest_NQR_line_MHz": 2.5}, "O2": {"Vzz_1e21_V_per_m2": 12.6, "asymmetry": 0.07, "isotope": "17O", "quadrupole_coupling_size_MHz": 7.81, "highest_NQR_line_MHz": 2.34}}}, "ground_state": {"method": "r²SCAN", "program": "dft", "energy_above_hull_meV_per_atom": 0, "magnetic_order": "none"}, "run_times": {"this_property": ["r²SCAN single point with electric field gradients (18 atoms, 5×5×5 k-mesh): 29 s on 4 vCPUs (Intel Xeon)."]}}